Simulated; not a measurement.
{"formula": "K3CrO3F3", "space_group": "R3", "property": "spin–orbit splittings at the band edges", "method": {"name": "r²SCAN with spin–orbit coupling", "program": "dft", "known_error": "In our tests on 11 semiconductors with no atom heavier than tellurium, r²SCAN's split-off energies were typically 5% under the measured ones (in Carrier and Wei, arXiv:cond-mat/0403409), while its gaps are usually too narrow, and its spin splittings have had only one test against measurement (Sakano et al., arXiv:1205.3005)."}, "notes": ["The bands, and so the gap, were made self-consistent with spin–orbit coupling, with no atom moved.", "Coordinates of k are in the reciprocal axes of the conventional cell.", "The remaining notes are on the crystal's structure and ground state.", "In a chromate or an alkali metal's vanadate, the gap in r²SCAN can be too wide, as four were by 15 to 23% in our tests."], "values": {"r²SCAN_gap_without_the_coupling_eV": 2.79, "r²SCAN_gap_with_the_coupling_eV": 2.79, "valence_top_at": "near k = (0.12, 0.04, 0.08)", "conduction_bottom_at": "zone-boundary point k = (0, 0, 1.5)", "valence_spin_splitting_meV": 4, "valence_spin_splitting_coefficient_α_eV_Å": "under 0.05", "conduction_spin_splitting_meV": 0, "conduction_spin_splitting_coefficient_α_eV_Å": "under 0.05"}, "structure": {"cell": {"a": 6.138, "c": 14.656}, "sites": [["K", "3a", 0, 0, 0], ["K", "3a", 0, 0, 0.247], ["K", "3a", 0, 0, 0.5089], ["Cr", "3a", 0, 0, 0.7584], ["O", "9b", 0.0641, 0.4697, 0.4716], ["F", "9b", 0.1297, 0.7278, 0.328]], "relaxed_in": "r²SCAN", "starting_structure": "a guess, made by putting other elements into a known structure and scaling its cell"}, "ground_state": {"method": "r²SCAN", "program": "dft", "energy_above_hull_meV_per_atom": 71, "magnetic_order": "none"}, "notes_on_the_results": {"notes": ["Without the coupling, the valence edge at Γ has three levels within 164 meV. With it, the second pair of levels there lies 160 meV lower than the first, and the third 169 meV lower. The closest fit to one threefold level has a split-off energy of 15 meV. That doesn't count as a value, since unrelated levels can fit so small an energy by chance.", "Without the coupling, the conduction edge at the zone-boundary point k = (0, 0, 1.5) has three levels within 225 meV. With it, the second pair of levels there lies 223 meV higher than the first, and the third 238 meV higher. The closest fit to one threefold level has a split-off energy of 24 meV. That doesn't count as a value, since unrelated levels can fit so small an energy by chance.", "Spins at the valence edge: the band's two branches lie 3.6 meV apart. The edge lies 0.181 Å⁻¹ from Γ, where time reversal makes them meet, and 2.1 meV higher than the band there. Near Γ they have no splitting that is linear in k, or one with a coefficient under 0.05 eV Å. The fit gives about 0.011, which is too small to be resolved here.", "Spins at the conduction edge: the band's two branches lie within 1 meV of each other. Near the zone-boundary point k = (0, 0, 1.5) they have no splitting that is linear in k, or one with a coefficient under 0.05 eV Å. The fit gives about 0.021, which is too small to be resolved here."]}, "run_times": {"this_property": ["r²SCAN+SOC single point with band energies (10 atoms, 4×4×4 k-mesh, with a search for the band edges over many further k-points): 18 s on 16 vCPUs (Intel Xeon)."]}}